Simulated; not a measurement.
{"series": "Responses to fields and strains: ZrO2 with 1 X on cation sites and 1 H on anion sites, in a cell of 32 formula units, stress-free", "what_changes": "the element X", "about": "These values are gathered from the members' own records, and the series may have further members that aren't given here. A pair of members is compared in the methods that have both. The methods disagree on it if two put it in opposite orders, each by more than any stated margin, and it's otherwise too close to tell if one is within that margin. Signs are counted likewise. A percentage is null where the mean size is within the margin. Agreement between methods doesn't show that they're right.", "quantities": [{"quantity": "the polar phase's mean static permittivity", "methods_and_checks": ["DFT, for one domain at 0 K, from structures that the learned potential PET-MAD proposed. Each functional has its own relaxations. Against measurements, the static permittivity of stress-free cells in r²SCAN+rVV10 had errors of −31 to +145% (8 values) in HfO2 and its alloys and −11 to +27% (6 values) in ZrO2 and its alloys."], "members": [{"member": "Al", "r²SCAN+rVV10": 25.0, "r²SCAN": 25.8, "PBEsol": 26.3, "LDA": 24.5, "HSE06": 24.8}, {"member": "Sc", "r²SCAN+rVV10": 24.7, "r²SCAN": 25.5, "PBEsol": 26.0, "LDA": 24.2, "HSE06": 24.4}, {"member": "Y", "r²SCAN+rVV10": 24.9, "r²SCAN": 25.7, "PBEsol": 26.2, "LDA": 24.4, "HSE06": 24.6}, {"member": "La", "r²SCAN+rVV10": 25.1, "r²SCAN": 26.0, "PBEsol": 26.5, "LDA": 24.7, "HSE06": 24.9}], "agreement": {"margin": 0.2, "all methods": {"on_each_member's_sign": {"agree": 4, "disagree": 0}, "on_each_pair's_order": {"agree": 2, "disagree": 0, "too_close_to_tell": 4}}, "r²SCAN against r²SCAN+rVV10": {"on_each_member's_sign": {"agree": 4, "disagree": 0}, "on_each_pair's_order": {"agree": 2, "disagree": 0, "too_close_to_tell": 4}, "mean_difference": 0.825, "mean_absolute_difference_as_percent_of_the_mean_size": 3.3, "mean_absolute_difference_in_changes_between_members_as_percent_of_their_mean_size": 23.1}, "PBEsol against r²SCAN+rVV10": {"on_each_member's_sign": {"agree": 4, "disagree": 0}, "on_each_pair's_order": {"agree": 2, "disagree": 0, "too_close_to_tell": 4}, "mean_difference": 1.33, "mean_absolute_difference_as_percent_of_the_mean_size": 5.3, "mean_absolute_difference_in_changes_between_members_as_percent_of_their_mean_size": 23.1}, "LDA against r²SCAN+rVV10": {"on_each_member's_sign": {"agree": 4, "disagree": 0}, "on_each_pair's_order": {"agree": 2, "disagree": 0, "too_close_to_tell": 4}, "mean_difference": -0.475, "mean_absolute_difference_as_percent_of_the_mean_size": 1.9, "mean_absolute_difference_in_changes_between_members_as_percent_of_their_mean_size": 23.1}, "HSE06 against r²SCAN+rVV10": {"on_each_member's_sign": {"agree": 4, "disagree": 0}, "on_each_pair's_order": {"agree": 2, "disagree": 0, "too_close_to_tell": 4}, "mean_difference": -0.25, "mean_absolute_difference_as_percent_of_the_mean_size": 1.0, "mean_absolute_difference_in_changes_between_members_as_percent_of_their_mean_size": 30.8}}}, {"quantity": "the polar phase's e33, in C/m²", "methods_and_checks": ["DFT, for one domain at 0 K, from structures that the learned potential PET-MAD proposed. Each functional has its own relaxations. Signs are for an axis along the polarisation, as counted from the fluorite structure. This quantity wasn't checked against measurements in HfO2 or ZrO2."], "members": [{"member": "Al", "r²SCAN+rVV10": -1.82, "r²SCAN": -1.65, "PBEsol": -1.73, "LDA": -1.94, "HSE06": -1.57}, {"member": "Sc", "r²SCAN+rVV10": -1.56, "r²SCAN": -1.38, "PBEsol": -1.47, "LDA": -1.69, "HSE06": -1.31}, {"member": "Y", "r²SCAN+rVV10": -1.61, "r²SCAN": -1.42, "PBEsol": -1.51, "LDA": -1.73, "HSE06": -1.33}, {"member": "La", "r²SCAN+rVV10": -1.66, "r²SCAN": -1.48, "PBEsol": -1.56, "LDA": -1.78, "HSE06": -1.4}], "agreement": {"margin": 0.015, "all methods": {"on_each_member's_sign": {"agree": 4, "disagree": 0}, "on_each_pair's_order": {"agree": 6, "disagree": 0}}, "r²SCAN against r²SCAN+rVV10": {"on_each_member's_sign": {"agree": 4, "disagree": 0}, "on_each_pair's_order": {"agree": 6, "disagree": 0}, "mean_difference": 0.18, "mean_absolute_difference_as_percent_of_the_mean_size": 10.8, "mean_absolute_difference_in_changes_between_members_as_percent_of_their_mean_size": 7.2}, "PBEsol against r²SCAN+rVV10": {"on_each_member's_sign": {"agree": 4, "disagree": 0}, "on_each_pair's_order": {"agree": 6, "disagree": 0}, "mean_difference": 0.095, "mean_absolute_difference_as_percent_of_the_mean_size": 5.7, "mean_absolute_difference_in_changes_between_members_as_percent_of_their_mean_size": 4.8}, "LDA against r²SCAN+rVV10": {"on_each_member's_sign": {"agree": 4, "disagree": 0}, "on_each_pair's_order": {"agree": 6, "disagree": 0}, "mean_difference": -0.122, "mean_absolute_difference_as_percent_of_the_mean_size": 7.4, "mean_absolute_difference_in_changes_between_members_as_percent_of_their_mean_size": 3.6}, "HSE06 against r²SCAN+rVV10": {"on_each_member's_sign": {"agree": 4, "disagree": 0}, "on_each_pair's_order": {"agree": 6, "disagree": 0}, "mean_difference": 0.26, "mean_absolute_difference_as_percent_of_the_mean_size": 15.6, "mean_absolute_difference_in_changes_between_members_as_percent_of_their_mean_size": 12.0}}}, {"quantity": "the polar phase's d33 with its plane clamped, in pm/V", "methods_and_checks": ["DFT, for one domain at 0 K, from structures that the learned potential PET-MAD proposed. Each functional has its own relaxations. Signs are for an axis along the polarisation, as counted from the fluorite structure. This quantity wasn't checked against measurements in HfO2 or ZrO2."], "members": [{"member": "Al", "r²SCAN+rVV10": -4.97, "r²SCAN": -4.44, "PBEsol": -4.89, "LDA": -5.37, "HSE06": -4.07}, {"member": "Sc", "r²SCAN+rVV10": -4.17, "r²SCAN": -3.65, "PBEsol": -4.06, "LDA": -4.53, "HSE06": -3.32}, {"member": "Y", "r²SCAN+rVV10": -4.34, "r²SCAN": -3.78, "PBEsol": -4.19, "LDA": -4.68, "HSE06": -3.4}, {"member": "La", "r²SCAN+rVV10": -4.59, "r²SCAN": -4.03, "PBEsol": -4.42, "LDA": -4.91, "HSE06": -3.66}], "agreement": {"margin": 0.05, "all methods": {"on_each_member's_sign": {"agree": 4, "disagree": 0}, "on_each_pair's_order": {"agree": 6, "disagree": 0}}, "r²SCAN against r²SCAN+rVV10": {"on_each_member's_sign": {"agree": 4, "disagree": 0}, "on_each_pair's_order": {"agree": 6, "disagree": 0}, "mean_difference": 0.542, "mean_absolute_difference_as_percent_of_the_mean_size": 12.0, "mean_absolute_difference_in_changes_between_members_as_percent_of_their_mean_size": 5.7}, "PBEsol against r²SCAN+rVV10": {"on_each_member's_sign": {"agree": 4, "disagree": 0}, "on_each_pair's_order": {"agree": 6, "disagree": 0}, "mean_difference": 0.127, "mean_absolute_difference_as_percent_of_the_mean_size": 2.8, "mean_absolute_difference_in_changes_between_members_as_percent_of_their_mean_size": 11.7}, "LDA against r²SCAN+rVV10": {"on_each_member's_sign": {"agree": 4, "disagree": 0}, "on_each_pair's_order": {"agree": 6, "disagree": 0}, "mean_difference": -0.355, "mean_absolute_difference_as_percent_of_the_mean_size": 7.9, "mean_absolute_difference_in_changes_between_members_as_percent_of_their_mean_size": 9.8}, "HSE06 against r²SCAN+rVV10": {"on_each_member's_sign": {"agree": 4, "disagree": 0}, "on_each_pair's_order": {"agree": 6, "disagree": 0}, "mean_difference": 0.905, "mean_absolute_difference_as_percent_of_the_mean_size": 20.0, "mean_absolute_difference_in_changes_between_members_as_percent_of_their_mean_size": 11.3}}}, {"quantity": "the tetragonal phase's mean static permittivity", "methods_and_checks": ["DFT, for one domain at 0 K, from structures that the learned potential PET-MAD proposed. Each functional has its own relaxations. Against measurements, the static permittivity of stress-free cells in r²SCAN+rVV10 had errors of −31 to +145% (8 values) in HfO2 and its alloys and −11 to +27% (6 values) in ZrO2 and its alloys."], "members": [{"member": "Al", "r²SCAN+rVV10": 44.5, "r²SCAN": 51.2, "PBEsol": 47.1, "LDA": 36.9, "HSE06": 47.5}, {"member": "Sc", "r²SCAN+rVV10": 47.2, "r²SCAN": 54.9, "PBEsol": 50.0, "LDA": 39.3, "HSE06": 50.9}, {"member": "Y", "r²SCAN+rVV10": 47.6, "r²SCAN": 55.6, "PBEsol": 50.4, "LDA": 39.4, "HSE06": 51.6}, {"member": "La", "r²SCAN+rVV10": 57.5, "r²SCAN": 85.9, "PBEsol": 58.3, "LDA": 42.5, "HSE06": 272.6}], "agreement": {"margin": 0.4, "all methods": {"on_each_member's_sign": {"agree": 4, "disagree": 0}, "on_each_pair's_order": {"agree": 5, "disagree": 0, "too_close_to_tell": 1}}, "r²SCAN against r²SCAN+rVV10": {"on_each_member's_sign": {"agree": 4, "disagree": 0}, "on_each_pair's_order": {"agree": 5, "disagree": 0, "too_close_to_tell": 1}, "mean_difference": 12.7, "mean_absolute_difference_as_percent_of_the_mean_size": 25.8, "mean_absolute_difference_in_changes_between_members_as_percent_of_their_mean_size": 166.0}, "PBEsol against r²SCAN+rVV10": {"on_each_member's_sign": {"agree": 4, "disagree": 0}, "on_each_pair's_order": {"agree": 5, "disagree": 0, "too_close_to_tell": 1}, "mean_difference": 2.25, "mean_absolute_difference_as_percent_of_the_mean_size": 4.6, "mean_absolute_difference_in_changes_between_members_as_percent_of_their_mean_size": 15.7}, "LDA against r²SCAN+rVV10": {"on_each_member's_sign": {"agree": 4, "disagree": 0}, "on_each_pair's_order": {"agree": 5, "disagree": 0, "too_close_to_tell": 1}, "mean_difference": -9.68, "mean_absolute_difference_as_percent_of_the_mean_size": 19.7, "mean_absolute_difference_in_changes_between_members_as_percent_of_their_mean_size": 57.1}, "HSE06 against r²SCAN+rVV10": {"on_each_member's_sign": {"agree": 4, "disagree": 0}, "on_each_pair's_order": {"agree": 5, "disagree": 0, "too_close_to_tell": 1}, "mean_difference": 56.5, "mean_absolute_difference_as_percent_of_the_mean_size": 114.7, "mean_absolute_difference_in_changes_between_members_as_percent_of_their_mean_size": 1615.7}}}, {"quantity": "the monoclinic phase's mean static permittivity", "methods_and_checks": ["DFT, for one domain at 0 K, from structures that the learned potential PET-MAD proposed. Each functional has its own relaxations. Against measurements, the static permittivity of stress-free cells in r²SCAN+rVV10 had errors of −31 to +145% (8 values) in HfO2 and its alloys and −11 to +27% (6 values) in ZrO2 and its alloys."], "members": [{"member": "Al", "r²SCAN+rVV10": 19.2, "r²SCAN": 19.5, "PBEsol": 20.0, "LDA": 19.0, "HSE06": 18.7}, {"member": "Sc", "r²SCAN+rVV10": 19.4, "r²SCAN": 19.8, "PBEsol": 20.3, "LDA": 19.2, "HSE06": 19.0}, {"member": "Y", "r²SCAN+rVV10": 19.4, "r²SCAN": 19.8, "PBEsol": 20.3, "LDA": 19.1, "HSE06": 19.0}, {"member": "La", "r²SCAN+rVV10": 20.1, "r²SCAN": 20.5, "PBEsol": 20.9, "LDA": 19.8, "HSE06": 19.6}], "agreement": {"margin": 0.2, "all methods": {"on_each_member's_sign": {"agree": 4, "disagree": 0}, "on_each_pair's_order": {"agree": 3, "disagree": 0, "too_close_to_tell": 3}}, "r²SCAN against r²SCAN+rVV10": {"on_each_member's_sign": {"agree": 4, "disagree": 0}, "on_each_pair's_order": {"agree": 3, "disagree": 0, "too_close_to_tell": 3}, "mean_difference": 0.375, "mean_absolute_difference_as_percent_of_the_mean_size": 1.9, "mean_absolute_difference_in_changes_between_members_as_percent_of_their_mean_size": 11.1}, "PBEsol against r²SCAN+rVV10": {"on_each_member's_sign": {"agree": 4, "disagree": 0}, "on_each_pair's_order": {"agree": 3, "disagree": 0, "too_close_to_tell": 3}, "mean_difference": 0.85, "mean_absolute_difference_as_percent_of_the_mean_size": 4.4, "mean_absolute_difference_in_changes_between_members_as_percent_of_their_mean_size": 14.8}, "LDA against r²SCAN+rVV10": {"on_each_member's_sign": {"agree": 4, "disagree": 0}, "on_each_pair's_order": {"agree": 3, "disagree": 0, "too_close_to_tell": 3}, "mean_difference": -0.25, "mean_absolute_difference_as_percent_of_the_mean_size": 1.3, "mean_absolute_difference_in_changes_between_members_as_percent_of_their_mean_size": 14.8}, "HSE06 against r²SCAN+rVV10": {"on_each_member's_sign": {"agree": 4, "disagree": 0}, "on_each_pair's_order": {"agree": 3, "disagree": 0, "too_close_to_tell": 3}, "mean_difference": -0.45, "mean_absolute_difference_as_percent_of_the_mean_size": 2.3, "mean_absolute_difference_in_changes_between_members_as_percent_of_their_mean_size": 14.8}}}]}